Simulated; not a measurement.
{"formula": "AlGe", "space_group": "Cm", "property": "optical response and colour of a metal", "method": {"name": "r²SCAN", "program": "dft", "known_error": "In our tests on 21 metals, its reflectance near 633 nm missed the measured one by 4 percentage points in the median, but by 19 to 28 in copper, TiN and AuAl₂, and in an earlier test by 38 in VN."}, "notes": ["The spectrum is that of independent particles, without local fields or spin–orbit coupling. The free electrons' damping isn't calculated, but taken as 0.1 eV. The transitions between bands are smeared by 0.1 eV, and their lifetimes, which would smooth peaks and dips, are left out.", "A reflectance is a flat surface's at normal incidence, and the colour is that of its mirror reflection in daylight. They and ε are means over polarisations. The film is free-standing and has that mean ε, and the sunlight is AM1.5G. The sphere is far smaller than the wavelength, and a value for a range is a mean over photon energy. The dip is the lowest clear local minimum from 390 to 750 nm, and its place is only rough.", "The lowest plasmon is taken as the first energy at which ε₁ rises through zero with an ε₂ under 2, or under 5 if that zero is sharp. The strongest peak of energy loss can lie far higher. Over 8 eV ε₁ often grazes zero, so the plasmon can be many eV wide, and another zero could have counted. Its energy hasn't been tested against measurement."], "structure": {"cell": {"a": 7.966, "b": 2.996, "c": 7.961, "beta": 118.74}, "sites": [["Al", "2a", 0, 0, 0], ["Al", "2a", 0.0398, 0, 0.4798], ["Ge", "2a", 0.1961, 0, 0.8349], ["Ge", "2a", 0.6822, 0, 0.314]], "relaxed_in": "r²SCAN", "starting_structure": "a calculated one from the Alexandria database"}, "values": {"unscreened_plasma_energy_of_free_electrons_eV": 6.0, "least_unscreened_plasma_energy_over_polarisations_eV": 1.59, "polarisation_of_plasmon_and_onset": "in the direction in which the crystal conducts best", "lowest_plasmon_eV": 15.33, "interband_onset_eV": 0.32, "reflectance_percent": {"450 nm": 55, "550 nm": 48, "633 nm": 49, "650 nm": 50}, "permittivity_at_633_nm": {"ε1": 11, "ε2": 11}, "dip_in_reflectance": {"wavelength_nm": 580, "reflectance_percent": 47}, "interband_ε2": {"0.5 eV": 4.5, "0.75 eV": 11, "1 eV": 8.3, "1.25 eV": 6.4, "1.5 eV": 6.6, "2 eV": 11, "3 eV": 24, "5 eV": 8.0}, "colour_CIELAB": {"L*": 75, "a*": 2, "b*": -6, "C*": 6}, "sunlight_absorbed_by_an_opaque_piece_percent": 45, "daylight_through_a_10_nm_film_percent": 27, "width_of_hyperbolic_range_eV": 1.43, "absorption_of_a_small_sphere_in_water_um2_per_um3": {"400 to 700 nm": 7.2, "700 to 1350 nm": 3.2}, "mean_interband_ε2_from_800_to_2500_nm": 7.9}, "ground_state": {"method": "r²SCAN", "program": "dft", "energy_above_hull_meV_per_atom": 92, "magnetic_order": "none"}, "notes_on_the_results": {"notes": ["The free electrons' plasma energy is 6.00 eV (9.5 along b, 4.0 at 59° from a and 1.6 at 30° from c). The plasmon is given for light polarised in the direction in which the crystal conducts best. That polarisation's ε₁ first rises through zero at 2.21 eV, but with an ε₂ of 17 that is too damped to count as a plasmon. The lowest zero that is sharp, or has little loss, is the plasmon at 15.33 eV.", "Up to 8 eV, the mean ε₂ of the transitions between bands has local peaks of 11 at 0.8 eV and 35 at 3.3 eV. For light polarised in the direction in which the crystal conducts best, the ε₂ of the transitions between bands first reaches 1 at 0.32 eV. A clear window, in which it stays under 1 just above the plasmon, is looked for only where the plasmon lies under 5 eV.", "At 633 nm, by axis, ε is −7.3 + 13i along b, 16 + 9.2i at 50° from a and 25 + 11i at 21° from c. Depending on the polarisation, the reflectance runs from 40 to 61%, a contrast of 20 points by the unrounded values.", "Between 0.5 and 5 eV, a small sphere of it in water absorbs with its most prominent peak at 0.99 eV, where its cross-section for each volume is 4.3 μm² per μm³ and ε is −0.62 + 8.2i for the polarisation that absorbs most. By 5 eV that cross-section has risen further, to 47. The sphere's plasmon needs ε₁ near −3.5 and a small ε₂.", "From 0.39 eV to 1.82 eV the crystal is hyperbolic: ε₁ is negative for one polarisation and positive for another, and in both larger in size than ε₂. The loss matters least at 0.63 eV, where ε is −191 + 50i along b and 15 + 4.0i at 25° from c. Its lower end is set by the positive ε₁, and just beyond it ε is 4.6 + 5.2i at 29° from c. Its upper end is set by the negative ε₁, and just beyond it ε is −12 + 12i along b."]}, "run_times": {"this_property": ["r²SCAN single point with independent-particle optics (4 atoms, 810 k-points, 43 bands, k·p interpolation between the k-points): 60 s on 4 vCPUs (AMD EPYC)."]}}